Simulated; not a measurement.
{"reaction": "WI6 + H2O → WI5(OH) + HI", "what": "Exchange of I in tungsten hexaiodide with H2O, in the gas", "ligands": {"OH": "hydroxo"}, "about": "Each species is calculated as one uncharged molecule in vacuum, in its lowest form found, whatever its form in a real solid, liquid or vapour. Molecules are chosen to fill series, and some have never been made.", "series": ["Exchange of X in WX6 with H2O, in the gas"], "method": {"program": "The DFT code, in Gaussian basis sets, with all electrons and scalar relativity (X2C).", "structures": "Shapes, conformers and spins were searched with the learned potential OrbMol-v2. The lowest few of each spin were then relaxed in PBE0-D3(BJ), which also gave the harmonic vibrations. That used x2c-TZVPPall on C and H, and the energies' basis on other atoms.", "energies": "Single points on those structures, each with a search for lower electronic states, in x2c-TZVPPall (quadruple zeta from K on) with added diffuse functions, and with no counterpoise correction. Open shells are unrestricted, and so is a singlet where that lowers it. Each species has the spin that is lowest in ωB97M-V, which is the main method. ωB97M(2) is a double hybrid.", "CCSD(T)": "On restricted Hartree–Fock orbitals, in x2c-TZVPPall, plus MP2's change on going to x2c-QZVPPall with added diffuse functions. Hf to Hg instead have cc-pwCVTZ-PP and cc-pwCVQZ-PP, with core potentials. The valence is correlated, with any shells just under it, and the rest is frozen. It isn't extrapolated to a complete basis.", "thermal_terms": "An ideal gas at 1 bar, of rigid rotors with PBE0-D3(BJ)'s unscaled harmonic vibrations. The entropy of modes under about 100 cm⁻¹ is damped by Grimme's formula. Only one conformer counts, so entropies and free energies of floppy molecules are rough. All the methods share these terms, and the spin–orbit shift.", "charges_and_bond_orders": "Intrinsic charges and spin populations come from the DFT code's own form of intrinsic atomic orbitals, and bond orders are Wiberg–Mayer indices in similar orbitals.", "spin_orbit_coupling": "Its shift is that of self-consistent two-component PBE0, in a triple-zeta basis with spin–orbit core potentials on heavy atoms. A light degenerate radical has its first-order lowering instead, and a free F, Cl or Br atom has its hydride's shift plus that lowering (an atom's from the DFT code's built-in PBE atom)."}, "check_against_measurements": "This reaction counts as unchecked, as the check had too few cases like it. On 30 measured exchange enthalpies (nearly all the mean, per ligand, of replacing all of a centre's halides, methyls or hydrides with HF or water), ωB97M-V is off by a mean of 5 kJ/mol (11%), and passes the marks that were set beforehand.", "check_of_the_search": "Of 139 random reactions that were searched again, with 2.5 times the effort and other random starts, 0 of 263 species and 2 of 32 saddles came out over 4 kJ/mol lower. The largest fall in a barrier was 41 kJ/mol (13%). The reaction enthalpies moved by a mean of 0.1 kJ/mol (0.04%). That leaves out 1 whose repeat hadn't ended.", "products_less_reactants": {"enthalpy_at_298_K_kJ_per_mol": {"ωB97M-V": -28.9, "PBE0-D3(BJ)": 2.8, "r²SCAN-D4": -10.3, "ωB97M(2)": -1.1, "CCSD(T)": -6.0}, "agreement": "The 5 values leave its sign open, as at least one is within 4 kJ/mol of zero. They span 32 kJ/mol, or 110% of ωB97M-V's.", "its_parts_kJ_per_mol": {"ωB97M-V electronic energy": -23.3, "spin–orbit shift": 5.8, "PBE0-D3(BJ) zero-point energy": -8.4, "heating to 298 K": -3.0}, "PBE0-D3(BJ)_entropy_at_298_K_J_per_mol_K": 20, "ωB97M-V_Gibbs_energy_at_1_bar_kJ_per_mol": {"298 K": -35, "500 K": -41, "700 K": -47}, "D3(BJ)_dispersion's_part_of_PBE0's_value_kJ_per_mol": 10.9}, "barrier": {"path": "One step, in the reactant's spin, in which one molecule of the co-reactant binds to the centre, and passes a hydrogen to the leaving ligand's donor atom. No other mechanism was searched, and one may be faster. Any complex of the two reactants isn't calculated here. Where a Lewis acid meets a base such as NH3 or H2O, the barrier from their complex can be higher by 100 kJ/mol or more.", "no_result": "In 48 tries the learned potential OrbMol-v2 found no saddle point that joins these reactants and products. That doesn't show that there is none."}, "species": [{"species": "WI6", "name": "tungsten hexaiodide", "formula": "I6W", "spin": "singlet", "starts_relaxed": {"by the learned potential": 16, "by DFT, until clearly higher": 3}, "in_PBE0-D3(BJ)": {"bonds_to_the_centre": [{"ligand": "I", "count": 6, "distances_Å": {"W–I": 2.678}, "bond_order": 0.98, "relaxed_force_constant_N_per_m": 111, "ligand's_intrinsic_charge_e": -0.13}], "angles_degrees": {"I–W–I": [90, 180]}, "centre's_charge_e": {"intrinsic": 0.78, "Bader": 1.66}, "dipole_moment_D": 0.01, "highest_filled_level_eV": -7.17, "orbital_gap_eV": 2.15, "zero_point_energy_kJ_per_mol": 9.4, "entropy_at_298_K_J_per_mol_K": 518, "strongest_harmonic_infrared_bands_[cm⁻¹,km/mol]": [[182, 268]], "atoms_Å": "W 0.000 0.000 0.000; I -0.745 -0.132 2.569; I 0.746 0.132 -2.569; I 0.401 -2.648 -0.019; I 2.542 0.379 0.756; I -2.541 -0.379 -0.756; I -0.400 2.648 0.020"}}, {"species": "H2O", "name": "water", "formula": "H2O", "smiles": "O", "spin": "singlet"}, {"species": "WI5(OH)", "name": "hydroxopentaiodotungsten", "formula": "HI5OW", "spin": "singlet", "starts_relaxed": {"by the learned potential": 24, "by DFT, until clearly higher": 4}, "in_PBE0-D3(BJ)": {"bonds_to_the_centre": [{"ligand": "I", "count": 1, "distances_Å": {"W–I": 2.783}, "bond_order": 0.76, "relaxed_force_constant_N_per_m": 85, "ligand's_intrinsic_charge_e": -0.27}, {"ligand": "I", "count": 2, "distances_Å": {"W–I": 2.681}, "bond_order": 0.95, "relaxed_force_constant_N_per_m": 110, "ligand's_intrinsic_charge_e": -0.15}, {"ligand": "I", "count": 2, "distances_Å": {"W–I": 2.667}, "bond_order": 0.94, "relaxed_force_constant_N_per_m": 102, "ligand's_intrinsic_charge_e": -0.15}, {"ligand": "OH", "count": 1, "distances_Å": {"W–O": 1.837}, "bond_order": 1.11, "relaxed_force_constant_N_per_m": 412, "ligand's_intrinsic_charge_e": -0.19}], "angles_degrees": {"I–W–I": [83, 87, 89, 93, 100, 173, 176], "I–W–O": [79, 92, 98, 162]}, "centre's_charge_e": {"intrinsic": 1.04, "Bader": 1.97}, "dipole_moment_D": 0.93, "highest_filled_level_eV": -7.09, "orbital_gap_eV": 2.05, "zero_point_energy_kJ_per_mol": 43.6, "entropy_at_298_K_J_per_mol_K": 520, "strongest_harmonic_infrared_bands_[cm⁻¹,km/mol]": [[158, 36], [184, 80], [193, 44], [657, 340], [3733, 133]], "atoms_Å": "W 0.000 0.000 0.000; I -0.996 2.501 0.708; I -2.451 -1.065 -0.211; I 0.964 -2.434 -0.506; I -0.267 0.942 -2.479; I 2.536 0.868 -0.019; O -0.024 -0.125 1.832; H -0.314 0.557 2.454"}}, {"species": "HI", "name": "hydrogen iodide", "formula": "HI", "smiles": "I", "spin": "singlet"}], "run_times": ["search over shapes, conformers and spins, with the learned potential OrbMol-v2, 4 runs (2 to 8 atoms): 10 to 26 s each on 4 vCPUs (AMD EPYC).", "PBE0-D3(BJ) relaxations and vibrations, in the DFT code (7 atoms): 1,229 s on 16 vCPUs (AMD EPYC).", "single points in four functionals, with PBE0's charges and bond orders, in the DFT code (7 atoms): 668 s on 16 vCPUs (AMD EPYC).", "PBE0-D3(BJ) relaxations and vibrations, in the DFT code, 2 runs (2 to 3 atoms): 7 to 9 s each on 4 vCPUs (AMD EPYC).", "single points in four functionals, with PBE0's charges and bond orders, in the DFT code, 2 runs (2 to 3 atoms): 8 to 13 s each on 4 vCPUs (AMD EPYC).", "PBE0-D3(BJ) relaxations and vibrations, in the DFT code (8 atoms): 2,625 s on 8 vCPUs (AMD EPYC).", "single points in four functionals, with PBE0's charges and bond orders, in the DFT code (8 atoms): 1,218 s on 8 vCPUs (AMD EPYC).", "PBE0 single points without and with spin–orbit coupling, in the DFT code, 2 runs (7 to 8 atoms): 82 to 133 s each on 8 vCPUs (AMD EPYC).", "CCSD(T) in a triple-zeta basis, and MP2 in a quadruple-zeta one, in the DFT code, 2 runs (7 to 8 atoms): 42 to 119 s each on one H200.", "PBE0 single points without and with spin–orbit coupling, in the DFT code, 2 runs (2 to 3 atoms): 3 s each on 4 vCPUs (AMD EPYC).", "CCSD(T) in a triple-zeta basis, and MP2 in a quadruple-zeta one, in the DFT code, 2 runs (2 to 3 atoms): 3 s each on 4 vCPUs (AMD EPYC).", "search for the saddle point, with the learned potential OrbMol-v2 (10 atoms): 441 s on 4 vCPUs (AMD EPYC)."]}